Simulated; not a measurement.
{"formula": "Sc5Ti", "space_group": "Cmmm", "property": "optical response and colour of a metal", "method": {"name": "r²SCAN", "program": "dft", "known_error": "In our tests on 21 metals, its reflectance near 633 nm missed the measured one by 4 percentage points in the median, but by 19 to 28 in copper, TiN and AuAl₂, and in an earlier test by 38 in VN."}, "notes": ["The spectrum is that of independent particles, without local fields or spin–orbit coupling. The free electrons' damping isn't calculated, but taken as 0.1 eV. The transitions between bands are smeared by 0.1 eV, and their lifetimes, which would smooth peaks and dips, are left out.", "A reflectance is a flat surface's at normal incidence, and the colour is that of its mirror reflection in daylight. They and ε are means over polarisations. The film is free-standing and has that mean ε, and the sunlight is AM1.5G. The sphere is far smaller than the wavelength, and a value for a range is a mean over photon energy. The dip is the lowest clear local minimum from 390 to 750 nm, and its place is only rough.", "These are the figures of the magnetic order that is given, and can change much with that order. The plasma energy and colour can be far off if the moments are false.", "The lowest plasmon is taken as the first energy at which ε₁ rises through zero with an ε₂ under 2, or under 5 if that zero is sharp. The strongest peak of energy loss can lie far higher.", "The remaining notes are on the crystal's structure and ground state.", "r²SCAN can give a metal moments that are too large, or that the real one lacks, and can choose the wrong order."], "structure": {"cell": {"a": 4.791, "b": 12.473, "c": 4.791}, "sites": [["Sc", "2a", 0, 0, 0], ["Sc", "4i", 0, 0.3357, 0], ["Sc", "4j", 0, 0.1644, 0.5], ["Ti", "2c", 0.5, 0, 0.5]], "relaxed_in": "r²SCAN", "starting_structure": "a calculated one from the Alexandria database"}, "values": {"unscreened_plasma_energy_of_free_electrons_eV": 2.08, "least_unscreened_plasma_energy_over_polarisations_eV": 1.75, "polarisation_of_plasmon_and_onset": "along a", "lowest_plasmon_eV": 5.78, "interband_onset_eV": null, "reflectance_percent": {"450 nm": 45, "550 nm": 46, "633 nm": 44, "650 nm": 44}, "permittivity_at_633_nm": {"ε1": 2.1, "ε2": 13}, "dip_in_reflectance": {"wavelength_nm": 420, "reflectance_percent": 43}, "interband_ε2": {"0.5 eV": 43, "0.75 eV": 43, "1 eV": 31, "1.25 eV": 24, "1.5 eV": 20, "2 eV": 13, "3 eV": 12, "5 eV": 3.9}, "colour_CIELAB": {"L*": 73, "a*": -2, "b*": 0, "C*": 2}, "sunlight_absorbed_by_an_opaque_piece_percent": 48, "daylight_through_a_10_nm_film_percent": 33, "width_of_hyperbolic_range_eV": 0.0, "absorption_of_a_small_sphere_in_water_um2_per_um3": {"400 to 700 nm": 18, "700 to 1350 nm": 6.7}, "mean_interband_ε2_from_800_to_2500_nm": 32}, "ground_state": {"method": "r²SCAN", "program": "dft", "energy_above_hull_meV_per_atom": 108, "magnetic_order": "ferromagnetic"}, "notes_on_the_results": {"notes": ["The free electrons' plasma energy is 2.08 eV (2.2 along a, 1.8 along b and 2.2 along c). The plasmon is given for light polarised along a, where the crystal conducts best. That polarisation's ε₁ first rises through zero at 0.25 eV, but with an ε₂ of 51 that is too damped to count as a plasmon. The lowest zero that is sharp, or has little loss, is the plasmon at 5.78 eV. By axis, the lowest plasmons are: 5.78 eV (a zero at 0.25 eV is too damped) along a, 7.10 eV (a zero at 0.25 eV is too damped) along b and 5.77 eV (a zero at 0.24 eV is too damped) along c.", "Up to 8 eV, the mean ε₂ of the transitions between bands has local peaks of 42 at 0.5 eV, 5.3 at 6.4 eV and 4.4 at 7.6 eV. For light polarised along a, the ε₂ of the transitions between bands is already over 1 at 0.3 eV, the lowest energy that is looked at, so no onset is given. A clear window, in which it stays under 1 just above the plasmon, is looked for only where the plasmon lies under 5 eV.", "At 633 nm, depending on the polarisation, it reflects 46% along a, 39% along b and 46% along c, a contrast of 7 points.", "The absorption of a small sphere of it in water has no strong, clear peak between 0.5 and 5 eV, but rises to 133 μm² per μm³ by 5 eV. The sphere's plasmon needs ε₁ near −3.5 and a small ε₂.", "From 2.23 eV to 2.86 eV, ε₁ is negative for one polarisation and positive for another, and that is the widest of several such stretches. But to count as hyperbolic it has to be larger in size than ε₂ in both, and no such range is 0.05 eV wide. Within that stretch it comes nearest at 2.68 eV, where ε is −0.95 + 11i along a, 3.4 + 16i along b and −0.88 + 11i along c."]}, "run_times": {"this_property": ["r²SCAN single point with independent-particle optics (6 atoms, 672 k-points, 336-point k-mesh for the optics, 107 bands, k·p interpolation between the k-points, spin-polarised): 26 s on 16 vCPUs (AMD EPYC)."]}}